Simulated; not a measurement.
{"formula": "Mn2Co2NiRhAl2", "space_group": "P-4m2", "property": "electric field gradients and quadrupole couplings", "method": {"name": "r²SCAN", "program": "our DFT code", "known_error": "In our tests on 74 crystals, none a known magnet or with a U, 83 quadrupole couplings lay typically 10% from the measured ones, but small ones can be far off, and in four salts with nearly degenerate d orbitals Fe's Mössbauer splittings were mostly 1.6 to 3 times too large."}, "notes": ["The gradients are for atoms at rest. Vzz is the tensor's principal value of largest size. A coupling is the size of eQVzz/h, for the isotope's tabulated quadrupole moment Q (Stone, IAEA, INDC(NDS)-0833, 2021). A site's number counts its element's sites in the structure's order.", "The gradient at Ni is less sure than the known error says. In our repeats of gradients over 0.3 × 10²¹ V/m² that passed our other checks, our DFT code's and VASP's sizes differed by over a quarter at 17 of 48 sites of Ni and 12 of 44 of Ir, against 4% of all others.", "At Mn, Co1, Co2 and Ni, a coarser mesh of k-points may change the gradient by up to a quarter, or by 0.04 × 10²¹ V/m² where it is small.", "The gradients are those of the magnetic state, whose order, uneven filling of the orbitals or slight distortion can give a site a gradient or an asymmetry that the structure's symmetry forbids. Where it makes a site's atoms differ, the largest is given. An NQR line leaves out the hyperfine field of that order, which would split it.", "The remaining notes are on the crystal's structure and ground state.", "r²SCAN puts the magnetic metals Cr, Fe and Co too low in energy beside many of their compounds, so one that has been made can seem unstable, most of all where that element is among its competing phases.", "r²SCAN can give a metal moments that are too large, or that the real one lacks, and can choose the wrong order."], "caution": "Some of these results are doubtful; see the notes after them.", "structure": {"cell": {"a": 4.098, "c": 5.8}, "sites": [["Mn", "2g", 0, 0.5, 0.242], ["Co", "1a", 0, 0, 0], ["Co", "1c", 0.5, 0.5, 0.5], ["Ni", "1b", 0.5, 0.5, 0], ["Rh", "1d", 0, 0, 0.5], ["Al", "2g", 0, 0.5, 0.7531]], "relaxed_in": "r²SCAN", "starting_structure": "a calculated one from the Open Quantum Materials Database"}, "values": {"sites": {"Mn": {"Vzz_1e21_V_per_m2": -1.17, "asymmetry": 0.95, "isotope": "55Mn", "quadrupole_coupling_size_MHz": 9.3, "highest_NQR_line_MHz": 2.48}, "Co1": {"Vzz_1e21_V_per_m2": -2.29, "asymmetry": 0.0, "isotope": "59Co", "quadrupole_coupling_size_MHz": 23.2, "highest_NQR_line_MHz": 4.98}, "Co2": {"Vzz_1e21_V_per_m2": 2.45, "asymmetry": 0.0, "isotope": "59Co", "quadrupole_coupling_size_MHz": 24.8, "highest_NQR_line_MHz": 5.32}, "Ni": {"Vzz_1e21_V_per_m2": 0.06, "asymmetry": 0.0, "isotope": "61Ni", "quadrupole_coupling_size_MHz": 0.234, "highest_NQR_line_MHz": 0.117}, "Rh": {"Vzz_1e21_V_per_m2": null}, "Al": {"Vzz_1e21_V_per_m2": 0.61, "asymmetry": 0.83, "Vzz_axis": "at right angles to c", "isotope": "27Al", "quadrupole_coupling_size_MHz": 2.15, "highest_NQR_line_MHz": 0.583}}}, "ground_state": {"method": "r²SCAN", "program": "our DFT code", "energy_above_hull_meV_per_atom": 53, "magnetic_order": "ferromagnetic"}, "notes_on_the_results": {"notes": ["In 10²¹ V/m², Vzz comes out as −0.05 (asymmetry 0.00) at Rh. That isn't given as a value, since it changes much with the k-points.", "By Löwdin's projections, Al's p orbital along the axis of Vzz holds 0.90 electrons, and the two across it 0.90 each on average. These counts move charge from anions to cations, so they compare only between sites with like neighbours, and to about 0.03 electron. In our tests an imbalance of under 0.2 electron followed the gradient poorly.", "Where the asymmetry is near 1, Vzz's sign and axis say little."]}, "run_times": {"this_property": ["Our DFT code, r²SCAN single point with electric field gradients, 2 runs (8 atoms, spin-polarised): 55 s (1,936 k-points) and 89 s (3,920 k-points) on 16 vCPUs (AMD EPYC).", "Our DFT code, r²SCAN single point (8 atoms, 864 k-points, spin-polarised): 2.2 min on 4 vCPUs (AMD EPYC).", "Together these used 47 vCPU-minutes."]}}